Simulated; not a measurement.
{"formula": "YAlO3", "space_group": "Pnma", "property": "core-level binding energy in X-ray photoemission", "of": {"line": "O 1s"}, "method": {"name": "HSE06 without the valence electrons' spin–orbit coupling, with a core electron taken out of one atom in a supercell of 80 atoms, and the valence electrons relaxed (ΔSCF)", "program": "dft", "known_error": "In our tests without moments, this calculation in HSE06 missed 25 measured lines of B to Ti by 0.45 eV on average, mostly on the low side."}, "notes": ["The hole leaves the supercell charged. The DFT code adds 0.58 eV for its periodic images, with the electrons' permittivity of 3.8 to 3.9 that it gives in r²SCAN.", "Counted from the valence band's top, an energy tells as much of that top as of the atom's charge, and a spectrum that is counted from the Fermi level would lie higher.", "The sites of O are numbered as the structure lists them, and a value without a site is the mean over its atoms.", "The energies are the calculation's own, with no measured line to set their scale. In the supercell, the DFT code's search for a lower state of the electrons was off. Satellites, vibrations and surfaces are left out.", "The remaining notes are on the crystal's structure and ground state.", "The gap in r²SCAN is typically 20 to 30% too narrow, by our tests."], "structure": {"cell": {"a": 5.326, "b": 7.378, "c": 5.18}, "sites": [["Y", "4c", 0.0528, 0.25, 0.4879], ["Al", "4a", 0, 0, 0], ["O", "4c", 0.4783, 0.25, 0.584], ["O", "8d", 0.2066, 0.5443, 0.7063]], "relaxed_in": "r²SCAN", "starting_structure": "a calculated one from the Materials Project"}, "values": {"binding_energy_from_the_valence_band_top_eV": 526.62, "binding_energy_from_the_valence_band_top_by_site_eV": {"O1": 526.63, "O2": 526.61}, "counted_from": "the valence band's top"}, "ground_state": {"method": "r²SCAN", "program": "dft", "energy_above_hull_meV_per_atom": 0, "magnetic_order": "none"}, "notes_on_the_results": {"notes": ["The same calculation in plain r²SCAN gives a mean of 528.06 eV. Part of that difference is the core's own, and alike in all of the element's crystals."]}, "run_times": {"this_property": ["HSE06 single point (20 atoms, 32 k-points): 16 s on 16 vCPUs (AMD EPYC).", "r²SCAN DFPT permittivity and Born charges with their ground state (20 atoms, 54 k-points, 54-point k-mesh for the density and further k-points of its own for the field's response): 7 s on 16 vCPUs (AMD EPYC).", "pydefect, image-charge correction: 2 s on 4 vCPUs (AMD EPYC).", "HSE06 ΔSCF core-level binding energy from a ground state and a spin-polarised core-hole run (80 atoms, 8 k-points): 22 min on 16 vCPUs (AMD EPYC).", "HSE06 ΔSCF core-level binding energy from a ground state and a spin-polarised core-hole run (80 atoms, 8 k-points): 21 min on 32 vCPUs (AMD EPYC).", "r²SCAN single point (20 atoms, 32 k-points): 8 s on 4 vCPUs (AMD EPYC).", "r²SCAN ΔSCF core-level binding energy from a ground state and a spin-polarised core-hole run, 2 runs (80 atoms, 8 k-points): 51 to 92 s each on 16 vCPUs.", "Together these used 18 vCPU-hours."]}}